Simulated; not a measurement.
{"title": "On fluorinated wurtzite ZnO(10-10), with 11.9 F per nm², Htfac hands one tfac to one Zn atom, and leaves with one of the surface's halogen atoms", "sort": "barrier of a ligand exchange", "process": "A model of a step in thermal atomic layer etching. Materials and reagents are varied systematically, so this pair needn't be a known or workable etch.", "equation": "F* + Htfac → tfac* + HF", "notation": "A star marks what is bound to the surface. Each gas is the one written molecule, though some would condense or form dimers, as those of Al and Ga do strongly. tfac is trifluoroacetylacetonate.", "surface": "fluorinated wurtzite ZnO(10-10), with 11.9 F per nm². The reacting atom is one of the top Zn atoms, chosen for its bonds to F. It starts with 4 F and 1 O as neighbours, of which no F is terminal. Only paths that hand the ligand to that atom were searched.", "series": [{"series": "On fluorides and fluorinated surfaces, Htfac hands one tfac to a metal atom, and leaves with one of the surface's halogen atoms", "what_changes": "the surface", "here": "fluorinated wurtzite ZnO(10-10), with 11.9 F per nm²"}, {"series": "On fluorinated wurtzite ZnO(10-10), with 11.9 F per nm², HL hands one L to one Zn atom, and leaves with one of the surface's halogen atoms", "what_changes": "the ligand L", "here": "tfac"}], "method": {"slab": "The slab was cut from the bulk crystal, with 4 bilayers, of which the lowest 2 are held. Some of the top layer's O were each exchanged for two F, at places that were sought with the learned potential PET-MAD and ranked in r²SCAN+rVV10. That layer is an oxyfluoride, with about a quarter of the F below the surface. Its back has the same ending, which is held too. For this record DFT relaxed all but the 72 held atoms of the slab's 144 (Zn₆₄O₄₈F₃₂), in a periodic cell of 12.23 by 12.23 Å at 116° (1.34 nm²) that is 30 Å high.", "dft": "Plane-wave PAW DFT, with a cutoff of 570 eV (around which the plane waves fade out), the Γ point alone, Gaussian smearing of 0.02 eV and a dipole correction. Each gas is one molecule in a box, at the same cutoff. Structures were converged on r²SCAN+rVV10's own forces, to 0.03 eV/Å unless a doubt says otherwise, by our optimiser, in which a learned potential only chooses the next point. Each energy is then a single point with a search for lower electronic states, magnetic ones included. The values in HSE06-D3(BJ), rev-vdW-DF2, RPBE and ωB97M-V are such single points on r²SCAN+rVV10's structures, and not those methods' own minima or saddles. RPBE has no dispersion term, so can put a state that dispersion binds, as it does a large adsorbed molecule, far too high.", "search": "Paths were searched with the potential PET-MAD (PET-MAD-S 1.6, learned from r²SCAN without spin), with D3(BJ) added. From 32 choices of reacting atoms it relaxed 279 poses with the bonds half made, tried to climb from 40 of them to saddles, and drove the bonds from 20 other starts, and found 27 paths, repeats included. The choices were of these sorts: H goes to a bridging F of the same Zn atom; H goes to a bridging F that isn't bonded to that Zn atom. 5 of the lowest paths were then tried in DFT. The record gives one that runs downhill from the gas if there is one, and otherwise the lowest, preferring those without side reactions. Each saddle has a negative curvature in DFT, and was followed down on both sides. A lower path, or another reaction altogether, may exist. Any barrier between the gas and the path's start wasn't searched for in DFT. Where a path's products lie above its saddle, it was ranked mostly by their energy in the potential. The potential also searched for deeper bound states, from about 30 starts in which the ligand had already passed. In r²SCAN+rVV10, none had a rise to the products over 0.1 eV above the path's largest.", "zero_point_terms": "They are harmonic, from the vibrations of 14 atoms at and around the reacting bonds, with all the others held. None is given for a value whose free molecule isn't wholly among those atoms.", "warnings": "The optimiser's points go through the program's interface for dynamics, which can warn of a trajectory's energy whenever the search jumps to an unrelated structure. A real change of electronic state at a given structure shows against its single point, and is then listed as a doubt."}, "known_errors": ["This sort missed our check against the temperatures at which chlorosilanes begin to exchange Cl for F on fluoride powders, which tests only an order. Over 14 cases, the path's highest point over the free reagent in r²SCAN+rVV10 put 16 of 22 like pairs (73%) in the measured order, where the mark was 75% and chance gives 50%. No other reagent or sort of surface was tested. Si(CH₃)₄, which doesn't react, lay above SiCl₄ on 5 of the 5 fluorides that have both values, where the mark was 5 of 6. No single step's measured barrier was found.", "A search with twice the effort and another seed led DFT to a highest saddle or a product over 0.1 eV lower in 8 of 28 repeated cases (by up to 1.19 eV), and to another sort of outcome in 3. On bare oxides alone, it found a lower one in 4 of 7. A finer k-mesh changed 14 cases' energies by 0.003 eV on average (0.4% of their mean size), and by at most 0.01.", "Molecules and crystals passed our check of the changes between like cases, against measured or tabulated enthalpies, which include the vibrations that these energies lack. r²SCAN+rVV10's mean errors, with their shares of the enthalpies' mean size, were 0.17 eV (5%) for 19 sublimations of halides, 0.10 eV (9%) for 13 gaseous dimers and adducts, 0.31 eV (33%) for 9 gas reactions that each exchange two to four F for Cl (half of it from InF₃ alone) and 0.33 eV (35%) for 4 reactions that form gaseous acetylacetonates. In the first two groups its values mostly lie above the enthalpies. On r²SCAN+rVV10's structures the four shares were 4, 8, 50 and 52% in HSE06-D3(BJ); 11, 10, 39 and 46% in rev-vdW-DF2; 43, 42, 41 and 53% in RPBE; 4, 5, 35 and 24% in ωB97M-V.", "Energies are electronic ones, extrapolated to no smearing, with no zero-point, thermal or entropy terms and no spin–orbit coupling. They hold for this slab and coverage, and the slab's size wasn't varied for this case."], "doubts": ["Some of these results are doubtful; see the notes after them."], "reacting_bonds": {"site_and_mechanism": "H goes to a bridging F of the same Zn atom", "bonds_to_form": ["O146–Zn131", "H145–F144"], "bonds_to_break": ["H145–O155"], "bonds_free_to_break_or_stay": ["F144–Zn131", "F144–Zn133"]}, "outcome": "One saddle was found on the path. The step's largest rise is from the adsorbed complex to the products apart.", "values": [{"quantity": "barrier", "definition": "The energy of the saddle less that of the adsorbed complex. The path itself starts 0.41 eV above the latter, and no barrier between those two was calculated.", "eV": {"r²SCAN+rVV10": 0.49, "HSE06-D3(BJ)": 0.48, "rev-vdW-DF2": 0.46, "RPBE": 0.5, "ωB97M-V": 0.54}, "agreement": "The slab's 4 methods with dispersion span 0.08 eV, or 16% of r²SCAN+rVV10's value.", "zero_point_term_to_add_eV": {"r²SCAN+rVV10": -0.05}}, {"quantity": "saddle's energy from the gas", "definition": "The energy of the saddle less that of the reactants apart. It's negative where the saddle lies below the gas's level.", "eV": {"r²SCAN+rVV10": -0.63, "HSE06-D3(BJ)": -0.33, "rev-vdW-DF2": -0.23, "RPBE": 1.17, "ωB97M-V": -0.5}, "agreement": "The slab's 4 methods with dispersion agree on the sign, and span 0.40 eV, or 63% of r²SCAN+rVV10's value. RPBE, without dispersion, has the opposite sign to r²SCAN+rVV10."}, {"quantity": "reverse barrier", "definition": "The energy of the saddle less that of the path's end.", "eV": {"r²SCAN+rVV10": 0.22, "HSE06-D3(BJ)": 0.26, "rev-vdW-DF2": 0.23, "RPBE": 0.31, "ωB97M-V": 0.23}, "agreement": "The slab's 4 methods with dispersion span 0.04 eV, or 18% of r²SCAN+rVV10's value.", "zero_point_term_to_add_eV": {"r²SCAN+rVV10": 0.01}}, {"quantity": "largest rise", "definition": "Each method's own largest rise from one state to a later one, between the reactants and the products, among the states that it calculated. In r²SCAN+rVV10 it's from the adsorbed complex to the products apart.", "eV": {"r²SCAN+rVV10": 0.72, "HSE06-D3(BJ)": 0.48, "rev-vdW-DF2": 0.55, "RPBE": 1.17, "ωB97M-V": 0.56}, "agreement": "The slab's 4 methods with dispersion span 0.24 eV, or 33% of r²SCAN+rVV10's value.", "zero_point_term_to_add_eV": {"r²SCAN+rVV10": -0.12}}, {"quantity": "adsorption energy", "definition": "The energy of the adsorbed complex less that of the reactants apart. It's negative where the gas binds, before it reacts. Only places near the reacting sites were searched.", "eV": {"r²SCAN+rVV10": -1.12, "HSE06-D3(BJ)": -0.81, "rev-vdW-DF2": -0.7, "RPBE": 0.66, "ωB97M-V": -1.03}, "agreement": "The slab's 4 methods with dispersion agree on the sign, and span 0.42 eV, or 38% of r²SCAN+rVV10's value. RPBE, without dispersion, has the opposite sign to r²SCAN+rVV10."}, {"quantity": "reaction energy", "definition": "The energy of the products apart less that of the reactants apart. It's negative where the step releases energy. The surface after was relaxed from this path's end, and may not be in its lowest form.", "eV": {"r²SCAN+rVV10": -0.4, "HSE06-D3(BJ)": -0.35, "rev-vdW-DF2": -0.15, "RPBE": 0.75, "ωB97M-V": -0.47}, "agreement": "The slab's 4 methods with dispersion agree on the sign, and span 0.32 eV, or 80% of r²SCAN+rVV10's value. RPBE, without dispersion, has the opposite sign to r²SCAN+rVV10."}, {"quantity": "reaction energy before anything leaves", "definition": "The energy of the path's end less that of the reactants apart.", "eV": {"r²SCAN+rVV10": -0.85, "HSE06-D3(BJ)": -0.59, "rev-vdW-DF2": -0.46, "RPBE": 0.86, "ωB97M-V": -0.73}, "agreement": "The slab's 4 methods with dispersion agree on the sign, and span 0.39 eV, or 46% of r²SCAN+rVV10's value. RPBE, without dispersion, has the opposite sign to r²SCAN+rVV10."}, {"quantity": "desorption energy of what leaves", "definition": "The energy of the products apart less that of the path's end. It includes the surface's relaxation afterwards, and no barrier to it was searched for.", "eV": {"r²SCAN+rVV10": 0.45, "HSE06-D3(BJ)": 0.24, "rev-vdW-DF2": 0.31, "RPBE": -0.11, "ωB97M-V": 0.25}, "agreement": "The slab's 4 methods with dispersion agree on the sign, and span 0.21 eV, or 47% of r²SCAN+rVV10's value. RPBE, without dispersion, has the opposite sign to r²SCAN+rVV10.", "zero_point_term_to_add_eV": {"r²SCAN+rVV10": -0.05}}, {"quantity": "reaction energy once the surface has settled", "definition": "The same equation's energy, with the surface after in the lowest form that a separate search found for the ligand on that atom. It was relaxed by DFT, at a cutoff of 570 eV throughout, and no path to it was calculated. This record's doubts don't cover that form. In that form, 1 of the surface's own O has changed site. That state's energy includes this, on which the methods can differ much.", "eV": {"r²SCAN+rVV10": -0.95, "rev-vdW-DF2": -0.59, "RPBE": 0.61, "HSE06-D3(BJ)": -0.75, "ωB97M-V": -1.04}, "agreement": "The slab's 4 methods with dispersion agree on the sign, and span 0.45 eV, or 47% of r²SCAN+rVV10's value. RPBE, without dispersion, has the opposite sign to r²SCAN+rVV10."}], "rate_constants": {"about": "log₁₀ of rates in s⁻¹ over one saddle at one site, by harmonic transition-state theory. Each takes its method's energies, and r²SCAN+rVV10's quantum vibrations of the atoms that the zero-point terms cover, with those under 50 cm⁻¹ raised to that. The spread is that of the methods with dispersion. It isn't the whole error, since tunnelling, other paths, anharmonic motion and the other atoms' entropy are left out. None is given where a barrier is too low for the theory, or from a molecule that the method binds by under 3kT. They haven't been checked against measurements, and aren't rates of growth or etching.", "tables": [{"of": "From the adsorbed complex over the saddle. The molecule can desorb instead, so this doesn't rank gases by how readily they react. The products lie above this saddle, so the whole step can be far slower.", "rates": [{"celsius": 150, "log10_per_second": {"r²SCAN+rVV10": 6.8, "HSE06-D3(BJ)": 7.0, "rev-vdW-DF2": 7.2, "RPBE": null, "ωB97M-V": 6.3}, "spread_in_decades": 0.9}, {"celsius": 250, "log10_per_second": {"r²SCAN+rVV10": 7.8, "HSE06-D3(BJ)": 7.9, "rev-vdW-DF2": 8.1, "RPBE": null, "ωB97M-V": 7.4}, "spread_in_decades": 0.7}, {"celsius": 350, "log10_per_second": {"r²SCAN+rVV10": 8.5, "HSE06-D3(BJ)": 8.6, "rev-vdW-DF2": 8.7, "RPBE": null, "ωB97M-V": 8.1}, "spread_in_decades": 0.6}]}, {"of": "Backwards from the path's end over the saddle. The molecule can desorb instead, so this doesn't rank gases by how readily they react.", "rates": [{"celsius": 150, "log10_per_second": {"r²SCAN+rVV10": 9.6, "HSE06-D3(BJ)": 9.0, "rev-vdW-DF2": 9.5, "RPBE": null, "ωB97M-V": 9.4}, "spread_in_decades": 0.6}, {"celsius": 250, "log10_per_second": {"r²SCAN+rVV10": 10.1, "HSE06-D3(BJ)": 9.7, "rev-vdW-DF2": 10.0, "RPBE": null, "ωB97M-V": 10.0}, "spread_in_decades": 0.4}, {"celsius": 350, "log10_per_second": {"r²SCAN+rVV10": 10.5, "HSE06-D3(BJ)": 10.1, "rev-vdW-DF2": 10.4, "RPBE": null, "ωB97M-V": 10.4}, "spread_in_decades": 0.4}]}]}, "states": {"about": "All of these are r²SCAN+rVV10's, unless a key names another method. An atom's number is its place in the cell, and a bonded neighbour is any atom within about 1.3 times the sum of the covalent radii, which at a saddle can be a mere contact. Energies count from the surface before the step, with any arriving gas far away. An imaginary wavenumber is from DFT's curvature along a direction that the optimiser's model gave, so its size is a lower limit. Stiff vibrations are the harmonic ones above 1300 cm⁻¹, of the atoms around the reacting bonds alone. A slab's gap and edges are those of the whole thin slab at its k-points, surface states and underside included, so they aren't the material's own. Where a molecule has no bound empty level, its LUMO is a state of its box. The dipole is the whole cell's, and is positive where its positive end is on top.", "in_order": [{"state": "the surface before the step", "is": "a minimum", "lengths_Å": {"F144–Zn131": 1.94, "F144–Zn133": 1.94}, "bonded_neighbours_Å": {"Zn131": "F139 1.92, F144 1.94, F122 2.08, F107 2.23, O117 2.01", "Zn133": "O125 1.90, O117 2.09, F144 1.94, F138 1.95", "F144": "Zn131 1.94, Zn133 1.94"}, "bader_charges_e": {"Zn131": 1.46, "Zn133": 1.41, "F144": -0.74}, "gap_eV": {"r²SCAN+rVV10": 1.79, "HSE06-D3(BJ)": 3.08}, "band_edges_from_the_vacuum_eV": {"r²SCAN+rVV10": {"highest_filled": -7.93, "lowest_empty": -6.14}, "HSE06-D3(BJ)": {"highest_filled": -8.88, "lowest_empty": -5.8}}, "dipole_e_Å": -0.04}, {"state": "the arriving gas", "is": "a molecule of C₅H₅O₂F₃", "lengths_Å": {"H145–O155": 1.02}, "stiff_vibrations_per_cm": [1361, 1567, 1639, 2763], "bonded_neighbours_Å": {"H145": "O155 1.02", "O146": "C147 1.24", "O155": "H145 1.02, C153 1.31"}, "bader_charges_e": {"H145": 0.65, "O146": -1.16, "O155": -1.19}, "homo_lumo_gap_eV": {"r²SCAN+rVV10": 3.8, "HSE06-D3(BJ)": 4.66}}, {"state": "the adsorbed complex", "is": "a minimum off the path, the lowest that was found with the gas whole, which may lie at another site", "energy_eV": -1.12, "lengths_Å": {"H145–O155": 1.0, "O146–Zn136": 2.09, "F150–Zn130": 2.66}, "stiff_vibrations_per_cm": [1376, 1469, 1591, 3153], "bonded_neighbours_Å": {"Zn130": "F138 1.91, F141 1.92, F123 2.10, F106 2.27, O120 1.99", "Zn136": "O128 1.92, O146 2.09, O120 2.19, F141 1.97, F139 2.06", "H145": "O155 1.00", "O146": "C147 1.25, Zn136 2.09", "F150": "C148 1.36", "O155": "H145 1.00, C153 1.31"}, "bader_charges_e": {"Zn130": 1.46, "Zn136": 1.45, "H145": 0.66, "O146": -1.22, "F150": -0.68, "O155": -1.19, "sum over the atoms from the gas": 0.05}, "gap_eV": {"r²SCAN+rVV10": 1.78, "HSE06-D3(BJ)": 2.83}, "dipole_e_Å": 0.65, "other_bonds_since_the_reactants": "Zn136–O146 formed"}, {"state": "the path's start", "is": "a minimum", "energy_eV": -0.71, "lengths_Å": {"O146–Zn131": 1.92, "H145–F144": 1.47, "H145–O155": 1.01, "F144–Zn131": 2.09, "F144–Zn133": 1.98}, "other_bonds_since_the_reactants": "Zn112–F139 formed, and Zn131–F139 parted"}, {"state": "the saddle", "is": "a saddle", "energy_eV": -0.63, "lengths_Å": {"O146–Zn131": 1.92, "H145–F144": 1.28, "H145–O155": 1.08, "F144–Zn131": 2.52, "F144–Zn133": 1.94}, "angles_deg": {"F144–Zn131–O146": 75, "O155–H145–F144": 170, "Zn131–F144–H145": 66, "Zn133–F144–H145": 121}, "imaginary_wavenumber_per_cm": 60, "stiff_vibrations_per_cm": [1336, 1476, 1591, 1899], "bonded_neighbours_Å": {"Zn131": "O146 1.92, O117 1.95, F107 2.08, F122 2.09", "Zn133": "O125 1.90, O117 2.06, F144 1.94, F138 1.94", "F144": "Zn133 1.94", "H145": "O155 1.08", "O146": "C147 1.26, Zn131 1.92", "O155": "H145 1.08, C153 1.31"}, "bader_charges_e": {"Zn131": 1.43, "Zn133": 1.41, "F144": -0.76, "H145": 0.68, "O146": -1.2, "O155": -1.24}, "gap_eV": {"r²SCAN+rVV10": 1.75, "HSE06-D3(BJ)": 2.97}, "dipole_e_Å": 0.58, "other_bonds_since_the_reactants": "Zn112–F139 formed, and Zn131–F139 parted"}, {"state": "the path's end", "is": "a minimum", "energy_eV": -0.85, "lengths_Å": {"O146–Zn131": 2.07, "H145–F144": 1.05, "H145–O155": 1.32, "F144–Zn131": 3.3, "F144–Zn133": 2.01}, "stiff_vibrations_per_cm": [1314, 1540, 1927], "bonded_neighbours_Å": {"Zn131": "F139 1.96, F122 2.12, F107 2.18, O117 1.99, O146 2.07, O155 2.23", "Zn133": "O125 1.89, O117 2.13, O146 2.27, F138 1.99, F144 2.01", "F144": "H145 1.05, Zn133 2.01", "H145": "F144 1.05", "O146": "C147 1.28, Zn131 2.07, Zn133 2.27", "O155": "C153 1.29, Zn131 2.23"}, "bader_charges_e": {"Zn131": 1.45, "Zn133": 1.43, "F144": -0.75, "H145": 0.7, "O146": -1.23, "O155": -1.24}, "gap_eV": {"r²SCAN+rVV10": 1.76, "HSE06-D3(BJ)": 2.86}, "dipole_e_Å": 0.52, "other_bonds_since_the_reactants": "Zn131–O155 and Zn133–O146 formed"}, {"state": "the surface after the step", "is": "a minimum", "lengths_Å": {"O146–Zn131": 2.06}, "stiff_vibrations_per_cm": [1417, 1579], "bonded_neighbours_Å": {"Zn131": "F139 1.97, F122 2.17, F107 2.19, O155 2.04, O146 2.06, O117 2.06", "Zn133": "O125 1.90, O146 2.02, O117 2.03, F138 1.94", "O146": "C147 1.30, Zn133 2.02, Zn131 2.06", "O155": "C153 1.26, Zn131 2.04"}, "bader_charges_e": {"Zn131": 1.46, "Zn133": 1.39, "O146": -1.25, "O155": -1.23}, "gap_eV": {"r²SCAN+rVV10": 1.77, "HSE06-D3(BJ)": 2.73}, "band_edges_from_the_vacuum_eV": {"r²SCAN+rVV10": {"highest_filled": -7.21, "lowest_empty": -5.43}, "HSE06-D3(BJ)": {"highest_filled": -7.81, "lowest_empty": -5.08}}, "dipole_e_Å": 0.48, "other_bonds_since_the_reactants": "Zn131–O155 and Zn133–O146 formed"}, {"state": "the leaving gas", "is": "a molecule of HF", "lengths_Å": {"H145–F144": 0.92}, "stiff_vibrations_per_cm": [4093], "bonded_neighbours_Å": {"F144": "H145 0.92", "H145": "F144 0.92"}, "bader_charges_e": {"F144": -0.72, "H145": 0.72}, "homo_lumo_gap_eV": {"r²SCAN+rVV10": 9.74, "HSE06-D3(BJ)": 10.74}}]}, "structures": {"about": "Positions in Å of the reacting groups and the atoms that hold them, with the vacuum along +z. The minima and saddles are r²SCAN+rVV10's. The slab is periodic in its plane, so two bonded atoms may be printed a cell apart.", "the path's start": "F107 -0.85 4.85 15.94; O117 0.67 7.26 16.24; F122 1.90 4.51 16.85; O125 3.65 7.26 17.05; Zn131 0.38 5.74 17.41; Zn133 2.02 8.17 17.48; F138 2.47 9.83 18.35; F139 -2.38 4.14 17.83; F144 1.11 7.06 18.85; H145 -0.27 7.16 19.33; O146 0.07 4.58 18.91; C147 -0.39 4.49 20.08; C148 0.11 3.22 20.79; F149 -0.02 2.16 19.99; F150 1.41 3.37 21.08; F151 -0.54 2.96 21.93; C152 -1.28 5.31 20.77; C153 -1.82 6.53 20.35; C154 -3.12 7.00 20.87; O155 -1.26 7.33 19.50; H156 -1.71 4.88 21.66; H157 -3.11 8.08 21.00; H158 -3.88 6.80 20.10; H159 -3.41 6.48 21.77", "the saddle": "F107 -0.85 4.89 15.81; O117 0.65 7.20 16.34; F122 1.88 4.53 16.70; O125 3.66 7.25 17.04; Zn131 0.26 5.62 17.42; Zn133 2.05 8.11 17.55; F138 2.50 9.83 18.33; F139 -1.93 4.32 17.90; F144 1.30 7.20 19.09; H145 0.03 7.06 19.21; O146 0.61 4.54 18.96; C147 0.09 4.43 20.10; C148 0.58 3.16 20.83; F149 0.06 2.08 20.21; F150 1.91 3.06 20.76; F151 0.22 3.12 22.11; C152 -0.91 5.18 20.70; C153 -1.57 6.23 20.08; C154 -2.97 6.59 20.42; O155 -1.04 6.94 19.12; H156 -1.34 4.79 21.62; H157 -3.09 7.67 20.45; H158 -3.61 6.22 19.61; H159 -3.29 6.12 21.35", "the path's end": "F107 -1.10 4.79 15.85; O117 0.62 7.15 16.34; F122 1.82 4.46 16.74; O125 3.62 7.18 17.08; Zn131 0.15 5.57 17.45; Zn133 2.03 7.94 17.74; F138 2.78 9.68 18.32; F139 -0.80 4.08 18.28; F144 0.51 8.50 18.93; H145 -0.19 7.73 18.94; O146 1.57 6.03 18.89; C147 1.32 5.79 20.12; C148 2.56 5.32 20.89; F149 2.93 4.11 20.45; F150 3.57 6.17 20.68; F151 2.34 5.24 22.21; C152 0.08 5.80 20.74; C153 -1.10 6.12 20.04; C154 -2.44 5.76 20.55; O155 -1.06 6.74 18.91; H156 0.01 5.43 21.75; H157 -3.06 6.66 20.60; H158 -2.91 5.10 19.81; H159 -2.42 5.27 21.52"}, "notes_on_the_results": {"doubts": ["The path's start lies 0.41 eV above the adsorbed complex. No path up to it was converged, so a higher saddle may lie there.", "At the path's start F139 has already moved 1.5 Å, and bonded to a new metal atom. That move's saddle wasn't sought, and may be the higher one.", "In the adsorbed complex, from which the barrier counts, the gas is bonded to Zn136 and not to the reacting site. It binds there by 1.12 eV in r²SCAN+rVV10, so much of that value may be its release, and not the reaction's own barrier.", "This path leaves the surface 0.55 eV above its lowest form, so its reaction energy, and any rise to its products, overstate what the exchange has to cost."]}, "run_times": ["search for a molecule's low forms with the learned potential OrbMol-v2, 2 runs (2 to 15 atoms): 16 to 101 s each on 8 vCPUs (AMD EPYC).", "search for the step's paths with the learned potential PET-MAD and D3(BJ) (159 atoms): 8,668 s on 16 vCPUs (AMD EPYC).", "r²SCAN+rVV10 relaxation, with the learned potential PET-MAD choosing the steps, 13 runs (144 to 159 atoms): 44 to 458 s each on 16 vCPUs (AMD EPYC, AMD EPYC 9755, Intel Xeon).", "r²SCAN+rVV10 single point, with a search for lower electronic states, 16 runs (144 to 159 atoms): 79 to 242 s each on 16 vCPUs (AMD EPYC, AMD EPYC 9755, Intel Xeon, Intel Xeon 6975P-C).", "r²SCAN+rVV10 relaxation of a molecule in the DFT code, with the learned potential PET-MAD choosing the steps, 3 runs (2 to 15 atoms): 15 to 207 s each on 8 vCPUs (AMD EPYC, Intel Xeon).", "r²SCAN+rVV10 single point of a molecule in the DFT code, with a search for lower electronic states, 4 runs (2 to 15 atoms): 14 to 65 s each on 8 vCPUs (AMD EPYC).", "r²SCAN+rVV10 search for saddles and their ends in the DFT code, with the learned potential PET-MAD choosing the steps (159 atoms): 1,827 s on 16 vCPUs (AMD EPYC).", "rev-vdW-DF2 single point of a molecule in the DFT code, with a search for lower electronic states, 3 runs (2 to 15 atoms): 14 to 43 s each on 8 vCPUs (AMD EPYC, Intel Xeon).", "RPBE single point of a molecule in the DFT code, with a search for lower electronic states, 3 runs (2 to 15 atoms): 8 to 17 s each on 8 vCPUs (AMD EPYC).", "HSE06-D3(BJ) single point of a molecule in the DFT code, with a search for lower electronic states, 2 runs (15 atoms): 9 to 19 s each on one H200.", "ωB97M-V single point of a molecule in the DFT code, with a search for lower electronic states, 2 runs (15 atoms): 18 to 22 s each on one H200.", "HSE06-D3(BJ) single point of a molecule in the DFT code, with a search for lower electronic states, 2 runs (2 atoms): 13 to 19 s each on 8 vCPUs (AMD EPYC).", "ωB97M-V single point of a molecule in the DFT code, with a search for lower electronic states, 2 runs (2 atoms): 36 to 66 s each on 8 vCPUs (AMD EPYC).", "rev-vdW-DF2 single point, with a search for lower electronic states, 3 runs (144 to 157 atoms): 48 to 176 s each on 16 vCPUs (AMD EPYC, AMD EPYC 9755).", "RPBE single point, with a search for lower electronic states, 3 runs (144 to 157 atoms): 33 to 114 s each on 16 vCPUs (AMD EPYC, AMD EPYC 9755).", "HSE06-D3(BJ) single point, with a search for lower electronic states, 2 runs (144 to 157 atoms): 15 to 20 s each on one H100.", "ωB97M-V single point, with a search for lower electronic states, 2 runs (144 to 157 atoms): 29 to 44 s each on one H100.", "rev-vdW-DF2 single points on 4 structures in the DFT code, with a search for lower electronic states (159 atoms): 304 s on 16 vCPUs (AMD EPYC).", "RPBE single points on 4 structures in the DFT code, with a search for lower electronic states (159 atoms): 532 s on 16 vCPUs (Intel Xeon).", "HSE06-D3(BJ) single points on 4 structures in the DFT code, with a search for lower electronic states (159 atoms): 82 s on one H100.", "ωB97M-V single points on 4 structures in the DFT code, with a search for lower electronic states (159 atoms): 155 s on one H100.", "r²SCAN+rVV10 force constants by finite differences in the DFT code, 5 runs (144 to 159 atoms): 589 to 4,676 s each on 16 vCPUs (AMD EPYC, Intel Xeon).", "r²SCAN+rVV10 force constants by finite differences in the DFT code, 2 runs (2 to 15 atoms): 41 to 349 s each on 8 vCPUs (AMD EPYC, Intel Xeon).", "search for bound states with the learned potential PET-MAD and D3(BJ) (159 atoms): 290 s on 16 vCPUs (Intel Xeon).", "search for low forms with the learned potential PET-MAD and D3(BJ), 4 runs (141 to 157 atoms): 2,327 to 4,819 s each on 16 vCPUs (AMD EPYC).", "search for low forms with the learned potential PET-MAD and D3(BJ) (144 atoms): 1,918 s on 32 vCPUs (AMD EPYC).", "HSE06-D3(BJ) single point, with a search for lower electronic states (144 atoms): 15 s on one H200.", "ωB97M-V single point, with a search for lower electronic states (144 atoms): 29 s on one H200.", "r²SCAN+rVV10 relaxation of a molecule in the DFT code, with the learned potential OrbMol-v2 choosing the steps, 2 runs (2 to 15 atoms): 12 to 47 s each on 16 vCPUs (AMD EPYC).", "r²SCAN+rVV10 single point of a molecule in the DFT code, with a search for lower electronic states (15 atoms): 43 s on 16 vCPUs (AMD EPYC).", "rev-vdW-DF2 single point of a molecule in the DFT code, with a search for lower electronic states (15 atoms): 20 s on 16 vCPUs (AMD EPYC).", "RPBE single point of a molecule in the DFT code, with a search for lower electronic states (15 atoms): 10 s on 16 vCPUs (AMD EPYC)."]}